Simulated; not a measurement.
{"formula": "Ba4Sb2O", "space_group": "I4/mmm", "property": "Seebeck coefficient against doping and temperature", "of": {"carriers": "electrons"}, "method": {"name": "Boltzmann equation at a constant relaxation time, on r²SCAN's bands with spin–orbit coupling and without rVV10", "program": "The DFT code and BoltzTraP2 26.3.1", "known_error": "In our tests on 18 doped crystals with gaps under 1 eV in r²SCAN, it missed 76 measured coefficients by 24 μV/K in the median, and nine in ten by under 100. Our checks add no k-points between the lines that a note describes, so a value can occasionally be off by several times what they show, above all where many bands cross near an edge, as in a supercell."}, "notes": ["Each mass is that of one parabolic band with as many electrons and the same conductivity or Seebeck coefficient. Those are of the electrons alone, and count the undoped crystal's own among them.", "The values without an axis are for grains of all orientations side by side.", "While one sign of carrier conducts, the coefficient depends on how the relaxation time changes with energy, and not on its length. The second set of values has scattering in proportion to the density of states, which in doped crystals missed measurements by more, nearly always falling short, and sometimes had the wrong sign.", "Doping only moves the Fermi level in the static crystal's bands, which is crude at 10²¹ per cm³. Phonon drag and polarons are left out, and whether the crystal can be so doped or so heated isn't calculated.", "The remaining notes are on the crystal's structure and ground state.", "Without spin–orbit coupling, a narrow gap in r²SCAN+rVV10 of a compound of Sb, Te, Hg or Tl can be too wide as well as too narrow.", "With spin–orbit coupling a gap in r²SCAN+rVV10 is usually too narrow, so it needn't be nearer the real one than the gap without."], "caution": "Some of these results are doubtful; see the notes after them.", "structure": {"cell": {"a": 5.247, "c": 18.236}, "sites": [["Ba", "4c", 0, 0.5, 0], ["Ba", "4e", 0, 0, 0.1704], ["Sb", "4e", 0, 0, 0.3623], ["O", "2a", 0, 0, 0]], "relaxed_in": "r²SCAN+rVV10", "starting_structure": "a calculated one from the Materials Project"}, "values": {"net_doping_per_cm3": [1e+18, 1e+19, 1e+20, 1e+21], "seebeck_coefficient_microvolt_per_K": {"300 K": [-333, -153, -44, null], "600 K": [-428, -236, -89, null], "900 K": [-423, -298, -138, null]}, "seebeck_coefficient_with_scattering_by_density_of_states_microvolt_per_K": {"300 K": [-282, -107, -12, null], "600 K": [-368, -178, -29, null], "900 K": [-390, -226, -55, null]}, "seebeck_coefficient_by_axis_microvolt_per_K": {"a": {"300 K": [-332, -152, -44, null], "600 K": [-427, -236, -90, null], "900 K": [-418, -298, -139, null]}, "c": {"300 K": [-339, -159, -44, null], "600 K": [-432, -240, -78, null], "900 K": [-466, -295, -127, null]}}, "conductivity_over_relaxation_time_1e18_per_ohm_m_s": {"300 K": [0.11, 1.1, 7.9, null], "600 K": [0.097, 0.94, 7.3, null], "900 K": [0.095, 0.8, 6.5, null]}, "conductivity_over_relaxation_time_by_axis_1e18_per_ohm_m_s": {"a": {"300 K": [0.15, 1.4, 11, null], "600 K": [0.13, 1.3, 9.8, null], "900 K": [0.13, 1.1, 8.7, null]}, "c": {"300 K": [0.034, 0.33, 2.7, null], "600 K": [0.031, 0.3, 2.4, null], "900 K": [0.029, 0.26, 2.0, null]}}, "undoped_seebeck_coefficient_microvolt_per_K": {"600 K": -133, "900 K": -140}, "undoped_seebeck_coefficient_with_scattering_by_density_of_states_microvolt_per_K": {"600 K": -394, "900 K": -313}, "undoped_seebeck_coefficient_by_axis_microvolt_per_K": {"a": {"600 K": -97, "900 K": -116}, "c": {"600 K": -577, "900 K": -427}}, "undoped_conductivity_over_relaxation_time_1e18_per_ohm_m_s": {"600 K": 0.0021, "900 K": 0.043}, "undoped_conductivity_over_relaxation_time_by_axis_1e18_per_ohm_m_s": {"a": {"600 K": 0.0029, "900 K": 0.059}, "c": {"600 K": 0.00046, "900 K": 0.01}}, "undoped_carriers_of_each_sign_per_cm3": {"600 K": 1.3e+16, "900 K": 3.4e+17}, "fermi_level_above_the_conduction_band_bottom_eV": {"300 K": [-0.03, 0.04, 0.23, null], "600 K": [-0.13, 0.0, 0.21, null], "900 K": [-0.24, -0.07, 0.17, null]}, "conductivity_mass_in_electron_masses": {"300 K": [0.26, 0.27, 0.36, null], "600 K": [0.29, 0.3, 0.38, null], "900 K": [0.34, 0.35, 0.44, null]}, "seebeck_mass_in_electron_masses": {"300 K": [0.29, 0.29, 0.32, null], "600 K": [0.3, 0.3, 0.34, null], "900 K": [0.33, 0.34, 0.39, null]}, "highest_power_factor_over_relaxation_time_1e10_W_per_m_K2_s": {"300 K": 2.9, "600 K": 12, "900 K": 25}, "doping_at_that_power_factor_per_cm3": {"300 K": 7e+20, "600 K": 7e+20, "900 K": 9e+20}, "seebeck_coefficient_at_that_power_factor_microvolt_per_K": {"300 K": -35, "600 K": -67, "900 K": -92}, "with_a_coefficient_of_at_least_100_microvolt_per_K": {"highest_power_factor_over_relaxation_time_1e10_W_per_m_K2_s": {"300 K": 2.5, "600 K": 6.4, "900 K": 15}, "doping_at_that_power_factor_per_cm3": {"300 K": 1e+19, "600 K": 4e+19, "900 K": 3e+20}, "seebeck_coefficient_at_that_power_factor_microvolt_per_K": {"300 K": -135, "600 K": -142, "900 K": -100}}, "gap_of_these_bands_eV": 0.76}, "ground_state": {"method": "r²SCAN+rVV10", "program": "dft", "energy_above_hull_meV_per_atom": 0, "magnetic_order": "none"}, "notes_on_the_results": {"notes": ["The undoped crystal's own electrons and holes change the coefficient by 10 μV/K or more up to 10¹⁸ per cm³ at 900 K, and the second set's often at heavier doping and lower temperature too. Those values hang on the gap, and on giving electrons and holes the same relaxation time. r²SCAN usually makes a gap too narrow. HSE06 gives these bands a gap of 0.95 eV.", "The bands have a gap of 0.76 eV, against a gap of 0.94 eV without spin–orbit coupling.", "Within 0.3 eV of their bottom, the conduction bands have minima at the zone-boundary point k = (0, 0, 1) (one valley). Here k is in the reciprocal axes of the conventional cell. Valleys with a barrier of under 15 meV between them count as one. Where two bands cross, the interpolation can make the crossing look like a valley.", "The sums count the calculated bands' states within 1.2 eV of the band edges, with BoltzTraP2's limit on the Fermi function's argument (fd._FD_XMAX) set to 60. For the second set, our script finds the mean squared velocity at each energy in bins of 0.005 meV, on up to eight randomly shifted k-meshes.", "BoltzTraP2 interpolated the bands from 176 k-points that symmetry leaves distinct, and misses further points near the edges by about 1 meV. The crystal's lattice planes lie up to 9.1 Å apart, so each k-point near a band edge was put on a line of 12 across the zone, at right angles to those planes. As a check, the sums were repeated with lines of half as many, and with a Fourier series that is smoother from one line to the next, each time with other random shifts. That changes the given tables of Seebeck coefficients and conductivities by 1% or less, with a coefficient's size taken as at least 86 μV/K and at most 500.", "The undoped values hang on the gap, and the coefficient above all on the assumption that electrons and holes have the same relaxation time. At 600 K they hold only for a perfect crystal, since a real one's defects can outnumber so few carriers. At 300 K so few carriers cross the gap that they aren't given.", "A null Seebeck coefficient at one doping is where the Fermi level would lie over 0.5 eV beyond the gap, which wasn't calculated.", "The highest power factor is sought among the dopings of 10¹⁷ to 10²¹ per cm³ that give the coefficient the carriers' own sign, and leave the Fermi level within 0.5 eV of the gap. At 300, 600 and 900 K it is still rising at one of those limits. At 300, 600 and 900 K its coefficient is under 100 μV/K in size, so the carriers' own conduction of heat would leave a poor thermoelectric."]}, "run_times": {"this_property": ["r²SCAN single point, 2 runs (7 atoms): 7 s (36 k-points) and 10 s (147 k-points) on 4 vCPUs (AMD EPYC).", "r²SCAN single point with band energies, 4 runs (7 atoms, 36 k-points): from 7 s (bands at 12 k-points) to 15 s (bands at 50 k-points) on 4 vCPUs (AMD EPYC), summing to 37 s.", "r²SCAN+SOC single point with band energies, 3 runs (7 atoms, 36 k-points): from 12 s (bands at 21 k-points) to 15 s (bands at 20 k-points) on 16 vCPUs (AMD EPYC), summing to 40 s.", "r²SCAN+SOC single point with band energies, 2 runs (7 atoms, 36 k-points): 12 s (bands at 7 k-points) and 3.4 min (bands at 117 k-points) on 4 vCPUs.", "BoltzTraP2, band interpolation and Boltzmann transport, 3 runs (7 atoms, 11 bands): from 10 s (176 irreducible k-points) to 13 s (124 irreducible k-points) on 4 vCPUs (AMD EPYC), summing to 36 s.", "BoltzTraP2, band interpolation and search for valleys (7 atoms, 11 bands, 65 irreducible k-points): 3 s on 4 vCPUs (AMD EPYC).", "Together these used 31 vCPU-minutes."]}}